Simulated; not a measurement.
{"material": "amorphous SiO₂/largely crystalline HfO₂ with an oxide layer of 75% P and 25% Ga", "family": "dipole layers between amorphous silica and largely crystalline hafnia", "design": {"dopant": "P", "codopant": "Ga", "share": 25}, "added_cations_1e14_per_cm2": {"Ga": 1.81, "P": 5.44}, "method": "Learned potentials made this structure. NEP89 quenched the two films, and PET-MAD relaxed them, and then, with every mass set to 25 u, melted the middle of the stack at 5000 K, held it at 3200 K for 4.5 ps, cooled it to 1400 K in 9 ps and then to 100 K, and relaxed it. r²SCAN at 500 eV (PAW, Γ point, dipole correction) then relaxed it for up to 12 steps, towards 0.12 eV/Å. Atoms tagged 0 stayed where the potentials put them, and those tagged 2 moved as one body. The undoped stacks' and crystalline oxides' values were calculated beforehand in the DFT code, with the same PAW files. A threshold shift is the vacuum step of a blank, which is the same stack with a layer of HfO₂, less this stack's. In trials with P alone, no chain of bonds joined the silica to the hafnia in 3 of 16 cells. The shift of such a cell is that of two separate faces with the oxide between them, and not of a bonded gate stack.", "check_against_measurements": "This method missed its check: for six elements, differences between mean shifts were 0.32 V off, where 0.25 was allowed and predicting no change gives 0.44. That supports a large change's direction, and not its size. The other quantities are unchecked. No measured shift was compared for Ga. No measured shift was compared for P.", "limits": "There is no silicon channel, gate metal or fixed charge, and the layer was put at the interface by hand. The potentials have no explicit long-range electrostatics. PET-MAD's energies favour large dipoles more than r²SCAN's do, so it probably exaggerates differences between layers. The slab's free faces can set its gap. The melt's height is fixed by an assumed volume for each oxide, which the added thickness mostly repeats.", "note": "This is one small glass. Its step scatters from glass to glass by 0.6 to 1.2 V, depending on the layer, so only the mean of many is a prediction. A state's shares are as the DFT code divides it among the atoms, and another division would give other shares.", "zero_of_the_shifts": "The blank only adds HfO₂ to HfO₂, which should shift nothing, yet its vacuum step lies 0.26 ± 0.05 V from that of the stack with no layer, for an unknown cause. So the zero of these shifts is unsure by about that much, and those from the blank were mostly more negative than the measured ones.", "threshold_shift_of_all_cells_V": {"mean": -0.287, "standard_error": 0.1, "cells": 124, "mean_from_the_stack_with_no_layer": -0.021}, "left_out_of_the_mean_because": "the gap was under 0.2 eV", "r2SCAN": {"vacuum_step_hafnia_less_silica_eV": -1.748, "slab_gap_eV": 0.018, "highest_filled_state_shares": {"Si": 0.02, "O": 0.96, "Hf": 0.01, "Ga": 0.01, "P": 0.0}, "lowest_empty_state_shares": {"Si": 0.0, "O": 0.96, "Hf": 0.03, "Ga": 0.0, "P": 0.0}, "threshold_shift_V": -0.093, "largest_force_left_eV_per_angstrom": 0.095, "dopants": {"Ga": {"effective_coordination_number": 4.97, "oxygen_bond_angstrom": 1.936, "share_of_its_oxygens_on_Si": 0.45, "share_of_its_oxygens_on_Hf": 0.73}, "P": {"effective_coordination_number": 3.6, "oxygen_bond_angstrom": 1.537, "share_of_its_oxygens_on_Si": 0.19, "share_of_its_oxygens_on_Hf": 0.76}}, "Si_O_Si_bridges": 43, "oxygens_on_one_Si": 10, "O_O_bonds": 0}, "structure_from_the_learned_potentials": {"cell_angstrom": [10.5, 10.5, 30.0], "elements": "Si O O O O Si Si O O O Si O Si O O Si Si O Si Si O O O O O O O Si O O Si O O O O O O O Si O Si Si O O Si O Si O O O O Si O O O O Si O O O Si O O Si O O Si O O Si Si Si O O O O Hf O O Hf Hf O O O O O Hf O O O O O Hf O O O Hf O O O O O O Hf O O Hf Hf Hf O O O O O Hf O O Hf Hf Hf O O Hf O O Hf O O O O Hf Hf O O Hf O Hf O Hf Hf O Hf Hf O O O O Ga P O O P O O P O O O Ga O O O O O O O O P P P", "tags": "11111010010010001101010101001101001111001001101010010010000111100101101111211121121112111212112221221111212212122111111222222121212211222212222211111111111111111111111111", "positions_angstrom": [[7.241, 1.444, 15.307], [6.797, 7.269, 11.998], [2.299, 8.356, 10.992], [8.676, 0.126, 12.351], [6.663, 1.183, 13.834], [1.683, 9.349, 6.026], [9.162, 6.958, 9.766], [3.358, 4.165, 8.622], [4.925, 0.256, 5.784], [8.829, 8.474, 10.512], [9.61, 0.079, 6.21], [5.833, 0.377, 8.25], [3.298, 1.848, 11.547], [0.012, 7.313, 8.902], [5.95, 8.423, 5.454], [5.747, 9.278, 8.52], [8.126, 2.384, 10.145], [2.506, 3.204, 12.0], [7.364, 8.308, 6.298], [6.18, 0.983, 12.288], [2.105, 6.207, 7.869], [0.299, 4.544, 12.643], [8.967, 1.576, 6.032], [8.529, 2.888, 12.846], [4.511, 8.769, 7.575], [5.585, 8.736, 10.014], [7.072, 8.589, 7.882], [4.584, 9.181, 5.981], [9.612, 1.877, 10.778], [2.487, 0.467, 11.917], [1.116, 0.447, 8.331], [4.726, 1.727, 12.275], [8.209, 4.13, 6.722], [3.106, 8.949, 5.303], [2.312, 9.242, 14.463], [2.513, 5.94, 12.355], [6.957, 1.483, 10.928], [5.985, 9.866, 12.259], [8.014, 2.541, 6.954], [8.266, 6.064, 8.623], [9.24, 9.134, 11.975], [0.682, 6.831, 7.498], [0.907, 7.991, 6.419], [0.328, 9.406, 12.106], [5.73, 8.433, 11.601], [1.533, 2.036, 8.316], [9.37, 1.611, 12.388], [8.243, 2.182, 8.526], [1.521, 4.934, 10.221], [2.145, 10.183, 7.338], [6.48, 2.259, 6.547], [1.607, 9.783, 11.223], [10.131, 0.107, 7.768], [10.202, 5.732, 6.842], [8.432, 5.652, 13.518], [7.892, 6.78, 6.129], [8.597, 5.654, 7.073], [3.987, 2.076, 7.356], [8.492, 9.428, 5.891], [9.409, 6.075, 11.05], [1.694, 4.617, 11.819], [3.682, 6.407, 10.055], [7.897, 3.925, 10.466], [5.31, 1.259, 6.988], [0.48, 10.253, 5.332], [3.536, 1.898, 9.947], [3.064, 2.584, 8.554], [1.19, 10.35, 9.794], [4.395, 7.795, 12.244], [2.675, 5.5, 9.189], [3.191, 7.105, 11.454], [7.667, 7.076, 13.365], [7.15, 10.316, 21.072], [10.426, 0.606, 18.682], [2.004, 9.229, 22.883], [6.99, 2.892, 15.853], [10.408, 5.289, 14.6], [3.581, 9.969, 16.512], [9.002, 9.229, 22.882], [3.801, 8.27, 18.041], [1.828, 5.292, 19.739], [3.754, 8.903, 24.696], [3.575, 5.266, 20.894], [0.732, 3.515, 20.03], [9.518, 8.728, 19.958], [1.999, 1.257, 22.682], [9.234, 4.051, 19.95], [0.009, 5.682, 20.863], [5.84, 4.928, 18.98], [5.503, 3.978, 22.882], [8.404, 2.391, 20.426], [9.004, 3.981, 22.885], [5.485, 6.097, 20.452], [0.512, 6.817, 18.395], [3.752, 1.21, 24.636], [0.252, 6.462, 24.646], [3.754, 10.342, 23.165], [4.222, 3.792, 16.711], [7.253, 6.461, 24.641], [2.004, 3.981, 22.88], [3.193, 6.373, 18.347], [2.412, 1.682, 19.042], [3.946, 10.251, 21.02], [2.997, 5.299, 16.514], [0.256, 3.651, 24.695], [4.577, 7.888, 19.846], [5.503, 7.757, 24.272], [0.252, 10.344, 23.166], [6.006, 3.782, 17.364], [7.252, 3.652, 24.697], [1.7, 4.856, 15.138], [0.252, 8.905, 24.695], [9.001, 1.258, 22.685], [6.563, 0.335, 16.381], [0.811, 2.52, 18.104], [9.491, 3.351, 18.152], [9.8, 3.437, 15.097], [8.892, 0.537, 20.352], [8.714, 7.074, 20.71], [9.002, 7.758, 24.272], [9.004, 6.509, 22.688], [3.754, 6.461, 24.644], [5.502, 2.506, 24.271], [5.5, 1.256, 22.685], [0.252, 1.211, 24.638], [2.164, 0.313, 20.32], [7.251, 8.902, 24.696], [0.303, 0.124, 21.12], [5.501, 6.504, 22.688], [6.863, 7.74, 20.613], [9.003, 2.506, 24.271], [2.002, 7.758, 24.276], [1.811, 4.312, 17.931], [7.49, 5.27, 21.044], [0.253, 5.096, 23.173], [5.504, 9.228, 22.88], [3.754, 5.095, 23.17], [7.254, 1.21, 24.642], [0.102, 9.167, 18.306], [7.254, 5.093, 23.17], [2.002, 6.509, 22.691], [2.003, 2.506, 24.268], [7.254, 10.344, 23.168], [3.753, 3.652, 24.696], [7.865, 0.198, 18.514], [9.104, 7.98, 17.4], [6.642, 5.575, 16.426], [5.636, 9.356, 20.513], [1.43, 8.241, 15.427], [8.762, 8.256, 13.256], [5.482, 9.944, 18.559], [3.284, 10.348, 15.104], [8.729, 5.953, 18.847], [0.661, 9.218, 16.285], [9.615, 6.582, 17.715], [8.879, 1.116, 15.363], [2.082, 9.216, 18.95], [6.016, 1.9, 18.271], [8.83, 4.551, 11.924], [0.075, 1.518, 13.592], [0.621, 7.333, 14.554], [4.509, 6.072, 15.204], [6.658, 7.337, 14.651], [2.465, 7.506, 16.278], [5.379, 7.739, 16.799], [0.751, 1.697, 16.067], [9.685, 5.72, 16.482], [5.794, 6.649, 15.781], [10.153, 1.971, 15.05], [6.484, 0.484, 17.963]]}, "structure_after_r2SCAN": {"cell_angstrom": [10.5, 10.5, 30.0], "elements": "Si O O O O Si Si O O O Si O Si O O Si Si O Si Si O O O O O O O Si O O Si O O O O O O O Si O Si Si O O Si O Si O O O O Si O O O O Si O O O Si O O Si O O Si O O Si Si Si O O O O Hf O O Hf Hf O O O O O Hf O O O O O Hf O O O Hf O O O O O O Hf O O Hf Hf Hf O O O O O Hf O O Hf Hf Hf O O Hf O O Hf O O O O Hf Hf O O Hf O Hf O Hf Hf O Hf Hf O O O O Ga P O O P O O P O O O Ga O O O O O O O O P P P", "tags": "11111010010010001101010101001101001111001001101010010010000111100101101111211121121112111212112221221111212212122111111222222121212211222212222211111111111111111111111111", "positions_angstrom": [[7.342, 1.41, 15.204], [6.849, 7.248, 11.935], [2.379, 8.369, 10.967], [8.74, 0.112, 12.286], [6.737, 1.185, 13.749], [1.683, 9.349, 6.026], [9.16, 6.971, 9.735], [3.358, 4.165, 8.622], [4.925, 0.256, 5.784], [8.837, 8.469, 10.487], [9.61, 0.079, 6.21], [5.833, 0.377, 8.25], [3.318, 1.838, 11.526], [0.012, 7.313, 8.902], [5.95, 8.423, 5.454], [5.747, 9.278, 8.52], [8.136, 2.348, 10.122], [2.554, 3.204, 11.991], [7.364, 8.308, 6.298], [6.189, 0.951, 12.243], [2.105, 6.207, 7.869], [0.319, 4.506, 12.573], [8.967, 1.576, 6.032], [8.577, 2.873, 12.777], [4.511, 8.769, 7.575], [5.578, 8.73, 10.011], [7.072, 8.589, 7.882], [4.584, 9.181, 5.981], [9.643, 1.894, 10.723], [2.511, 0.464, 11.914], [1.116, 0.447, 8.331], [4.753, 1.709, 12.242], [8.209, 4.13, 6.722], [3.106, 8.949, 5.303], [2.451, 9.179, 14.288], [2.524, 5.938, 12.34], [6.981, 1.448, 10.893], [6.018, 9.835, 12.25], [8.014, 2.541, 6.954], [8.266, 6.064, 8.623], [9.296, 9.116, 11.932], [0.682, 6.831, 7.498], [0.907, 7.991, 6.419], [0.382, 9.36, 12.089], [5.761, 8.405, 11.58], [1.533, 2.036, 8.316], [9.432, 1.582, 12.317], [8.243, 2.182, 8.526], [1.518, 4.93, 10.207], [2.145, 10.183, 7.338], [6.48, 2.259, 6.547], [1.651, 9.774, 11.203], [10.131, 0.107, 7.768], [10.202, 5.732, 6.842], [8.48, 5.637, 13.468], [7.892, 6.78, 6.129], [8.597, 5.654, 7.073], [3.987, 2.076, 7.356], [8.492, 9.428, 5.891], [9.437, 6.071, 11.006], [1.739, 4.605, 11.788], [3.705, 6.383, 10.054], [7.876, 3.889, 10.512], [5.31, 1.259, 6.988], [0.48, 10.253, 5.332], [3.55, 1.883, 9.935], [3.064, 2.584, 8.554], [1.186, 10.35, 9.797], [4.446, 7.749, 12.244], [2.675, 5.5, 9.189], [3.229, 7.095, 11.442], [7.724, 7.066, 13.295], [7.25, 10.321, 20.891], [10.512, 0.575, 18.486], [2.13, 9.231, 22.694], [7.131, 2.86, 15.76], [10.493, 5.278, 14.512], [3.69, 9.93, 16.345], [9.128, 9.231, 22.692], [3.89, 8.242, 17.886], [1.952, 5.287, 19.578], [3.88, 8.905, 24.506], [3.701, 5.254, 20.737], [0.819, 3.494, 19.884], [9.598, 8.762, 19.745], [2.125, 1.259, 22.492], [9.333, 4.074, 19.877], [0.148, 5.685, 20.717], [5.957, 4.896, 18.835], [5.629, 3.98, 22.692], [8.578, 2.33, 20.236], [9.13, 3.983, 22.696], [5.59, 6.09, 20.273], [0.615, 6.835, 18.247], [3.878, 1.212, 24.447], [0.378, 6.464, 24.457], [3.88, 10.344, 22.976], [4.317, 3.754, 16.578], [7.379, 6.463, 24.452], [2.13, 3.983, 22.691], [3.279, 6.336, 18.206], [2.504, 1.65, 18.844], [4.065, 10.245, 20.847], [3.092, 5.256, 16.355], [0.381, 3.653, 24.506], [4.672, 7.863, 19.694], [5.628, 7.759, 24.082], [0.378, 10.346, 22.977], [6.104, 3.75, 17.218], [7.377, 3.653, 24.508], [1.779, 4.8, 15.0], [0.378, 8.907, 24.506], [9.126, 1.259, 22.496], [6.632, 0.303, 16.244], [0.901, 2.501, 17.985], [9.505, 3.322, 18.062], [9.842, 3.411, 14.981], [9.022, 0.426, 20.128], [8.83, 7.105, 20.54], [9.128, 7.759, 24.083], [9.13, 6.51, 22.498], [3.88, 6.463, 24.454], [5.628, 2.508, 24.082], [5.626, 1.258, 22.496], [0.378, 1.213, 24.449], [2.286, 0.289, 20.137], [7.377, 8.904, 24.507], [0.431, 0.104, 20.935], [5.626, 6.506, 22.499], [6.985, 7.742, 20.449], [9.129, 2.508, 24.082], [2.128, 7.76, 24.086], [1.875, 4.292, 17.774], [7.633, 5.257, 20.872], [0.379, 5.098, 22.983], [5.63, 9.23, 22.69], [3.88, 5.097, 22.981], [7.379, 1.212, 24.453], [0.231, 9.15, 18.079], [7.379, 5.095, 22.98], [2.127, 6.51, 22.501], [2.129, 2.508, 24.078], [7.38, 10.346, 22.979], [3.878, 3.654, 24.506], [7.961, 0.179, 18.339], [9.209, 7.951, 17.209], [6.736, 5.534, 16.285], [5.74, 9.334, 20.332], [1.546, 8.218, 15.252], [8.816, 8.242, 13.21], [5.574, 9.918, 18.407], [3.477, 10.261, 14.906], [8.851, 5.957, 18.724], [0.783, 9.224, 16.086], [9.721, 6.573, 17.579], [8.978, 1.064, 15.247], [2.182, 9.207, 18.776], [6.099, 1.872, 18.15], [8.901, 4.568, 11.899], [0.15, 1.522, 13.483], [0.71, 7.301, 14.411], [4.599, 6.051, 15.067], [6.732, 7.351, 14.574], [2.548, 7.471, 16.135], [5.463, 7.679, 16.704], [0.833, 1.706, 15.955], [9.797, 5.652, 16.396], [5.877, 6.615, 15.666], [10.228, 1.955, 14.946], [6.564, 0.465, 17.815]]}, "run_times": ["melt and quench of 2 cells with the learned potential PET-MAD, 64 runs (170 atoms): 2,056 to 5,456 s each on 4 vCPUs (AMD EPYC, Intel Xeon).", "r²SCAN relaxation, 127 runs (170 atoms): 117 to 1,226 s each on 16 vCPUs (AMD EPYC, Intel Xeon).", "HSE06 single point, 4 runs (170 atoms): 515 to 1,251 s each on 16 vCPUs (AMD EPYC, Intel Xeon)."]}